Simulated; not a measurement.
{"formula": "CsRbCoCl4", "space_group": "P2_1/m", "property": "relaxed structure and formation energy", "method": {"name": "r²SCAN+U+rVV10 (U = 2.3 eV on Co)", "program": "dft", "known_error": "On oxides and halides with a U in our tests, it missed measured formation enthalpies by 0.03 eV per atom and volumes by 2% on average. Its competing phases and elements may have used any of our builds. Put on one zero, their energies agreed within 0.13 meV per atom in nine of ten, but about one magnetic run in fifty ended in another state."}, "notes": ["A learned potential took the relaxation's first steps, and DFT finished it. No distortion of lower symmetry was looked for, except any that an order of spins or orbitals brings, so the crystal may be unstable against one.", "The hull is built from a list of measured and predicted phases of these elements, in the same method. Most of those were relaxed by a learned potential and then loosely by DFT, which in a few left the potential's cell as it was.", "The energies of the metals with a U, and of O₂, F₂ and Cl₂, each have a shift that is fitted to measured formation enthalpies.", "A label such as Cl1 counts that element's sites, in the structure's order.", "The formation energy is relative to bcc Cs, bcc Rb, Co's fitted energy and Cl₂'s fitted energy.", "Our list of phases has no other structure of this formula, so none was compared.", "Its gap is called direct or indirect in the zone of the magnetic cell, which is twice as large as the crystal's primitive cell and folds its bands.", "In our tests on five chlorides and bromides, the gap in r²SCAN with a U was up to 1.5 eV too narrow.", "r²SCAN+U+rVV10 can choose the wrong magnetic order, or give one to a crystal that really has none."], "caution": "Some of these results are doubtful; see the notes after them.", "structure": {"cell": {"a": 6.55, "b": 7.117, "c": 9.898, "beta": 111.99}, "sites": [["Cs", "2e", 0.1432, 0.25, 0.3984], ["Rb", "2e", 0.3042, 0.25, 0.9752], ["Co", "2e", 0.6673, 0.25, 0.7775], ["Cl", "2e", 0.8416, 0.25, 0.027], ["Cl", "2e", 0.9033, 0.25, 0.6602], ["Cl", "4f", 0.4492, -0.0072, 0.7204]], "relaxed_in": "r²SCAN+U+rVV10 (U = 2.3 eV on Co)", "before_relaxation": {"source": "a calculated one from the Alexandria database", "space_group": "P2_1/m", "cell": {"a": 7.111, "b": 7.396, "c": 9.786, "beta": 109.55}, "sites": [["Cs", "2e", 0.1892, 0.25, 0.4146], ["Rb", "2e", 0.2953, 0.25, 0.9646], ["Co", "2e", 0.7005, 0.25, 0.7921], ["Cl", "2e", 0.8592, 0.25, 0.0351], ["Cl", "2e", 0.9088, 0.25, 0.661], ["Cl", "4f", 0.4969, 0.0064, 0.7371]]}}, "values": {"formation_energy_eV_per_atom": -1.794, "energy_above_hull_meV_per_atom": 8, "band_gap_eV": 3.64, "gap_is_direct": false, "least_direct_gap_eV": 3.66, "density_g_per_cm3": 3.25, "volume_Å3_per_atom": 30.56, "magnetic_order": "antiferromagnetic", "kind_of_order_is_decided_in_this_method": true, "net_moment_μB_per_formula_unit": 0.0, "dimensions_of_bonding": 3, "is_polar": false, "nearest_neighbours_Å": {"Co–Cl": 2.25, "Rb–Cl": 3.24, "Cs–Cl": 3.46}, "neighbours": {"Cs": "10 Cl at 3.46 to 4.00 Å [1 more Cl at 4.67 Å]", "Rb": "9 Cl at 3.24 to 3.68 Å and 1 Co at 3.60 Å", "Co": "4 Cl (1 at 2.25, 2 at 2.26 and 1 at 2.30 Å) [CoCl₄ tetrahedron, angles 106 to 113°]", "Cl1": "1 Co at 2.30 Å, 4 Rb (1 at 3.26, 1 at 3.36 and 2 at 3.68 Å) and 1 Cs at 3.46 Å", "Cl2": "1 Co at 2.25 Å, 1 Rb at 3.24 Å and 3 Cs (1 at 3.50 and 2 at 3.60 Å)", "Cl3": "1 Co at 2.26 Å, 2 Rb at 3.32 and 3.52 Å and 3 Cs (1 at 3.57, 1 at 3.72 and 1 at 4.00 Å)"}, "lowest_mixture_of_other_formulas": [{"formula": "CsRb2CoCl5", "space_group": "I4/mcm", "share_of_atoms": 0.643, "formation_energy_eV_per_atom": -1.905, "structure_is_from": "Alexandria"}, {"formula": "CsCoCl3", "space_group": "P6_3/mmc", "share_of_atoms": 0.357, "formation_energy_eV_per_atom": -1.615, "structure_is_from": "the Materials Project"}], "energy_above_that_mixture_meV_per_atom": 8}, "notes_on_the_results": {"notes": ["Occupations of the d shells' natural orbitals, out of 1 for each spin, with U = 2.3 eV on Co: Co, majority 1.00 × 4, 0.99 and minority 0.99 × 2, 0.12 × 2, 0.11.", "The electrons with a U may settle in several states, and this is the lowest that a search found in this cell."]}, "run_times": {"relaxation_and_ground_state": ["The learned potential PET-OMat, first guess at the structure, which DFT may not use (14 atoms): 12 s on 4 vCPUs (Intel Xeon).", "r²SCAN+U+rVV10 single point, 8 runs (14 atoms, 24 k-points): from 11 s (light settings) to 44 s (spin-polarised, light settings) on 4 vCPUs, summing to 2.9 min.", "r²SCAN+U+rVV10 single point, 20 runs (spin-polarised): from 11 s (28 atoms, 12 k-points, light settings) to 77 s (28 atoms, 48 k-points) on 16 vCPUs, summing to 7.6 min.", "r²SCAN+U+rVV10 search for the lowest filling of the orbitals (14 atoms, 6 k-points, spin-polarised, light settings): 2.7 min on 4 vCPUs (Intel Xeon).", "r²SCAN+U+rVV10 search for the lowest filling of the orbitals (28 atoms, 5 k-points, spin-polarised, light settings): 19 s on 16 vCPUs (AMD EPYC).", "r²SCAN+U+rVV10 relaxation, 2 runs (14 atoms, 24 k-points, spin-polarised): 18 s (2 steps) and 34 s (7 steps) on 16 vCPUs (Intel Xeon).", "r²SCAN+U+rVV10 single point with band energies, 3 runs (28 atoms, 48 k-points, spin-polarised): from 70 s (bands at 30 k-points) to 97 s (bands at 84 k-points) on 16 vCPUs (Intel Xeon), summing to 4.2 min.", "Together these used 3.9 vCPU-hours."]}}